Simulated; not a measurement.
{"formula": "AgPdIrF6", "space_group": "P4_2nm", "property": "Bader charges", "method": {"name": "r²SCAN, with Bader's analysis of the density", "program": "our DFT code", "known_error": "In our tests on over 100 crystals, our DFT code's and VASP's mean charges of an element differed by 0.01 e in the median, and by about 0.3 e at most, in perchlorates, where our DFT code's match a calculation with all the electrons."}, "notes": ["A Bader charge is not an oxidation state: in a salt it's usually smaller, and in an alloy it also counts how the atoms share the space.", "Our own script averages the atoms' charges, and gives any maximum of the density on a bond between two like atoms of a non-metal or metalloid to those atoms.", "The values leave out spin–orbit coupling.", "The remaining notes are on the crystal's structure and ground state.", "The ground state's band edges weren't searched for again with spin–orbit coupling, so its gap with that may be too wide. The ground state's two gaps alone don't show whether spin–orbit coupling has inverted the bands.", "With spin–orbit coupling a gap in r²SCAN is usually too narrow, unless the bands are inverted, so it needn't be nearer the real one than the gap without.", "r²SCAN can choose the wrong magnetic order, or give one to a crystal that really has none."], "caution": "The crystal's structure or ground state is in some doubt; see the notes after the results.", "values": {"mean_charges_e": {"Ag": 0.87, "Pd": 1.25, "Ir": 1.81, "F": -0.65}, "mean_basin_volumes_Å3": {"Ag": 18.3, "Pd": 16.8, "Ir": 14.2, "F": 13.4}}, "structure": {"cell": {"a": 5.001, "c": 10.388}, "sites": [["Ag", "2a", 0, 0, 0], ["Pd", "2a", 0, 0, 0.3293], ["Ir", "2a", 0, 0, 0.6661], ["F", "4c", 0.1745, 0.1745, 0.5137], ["F", "4c", 0.1878, 0.1878, 0.8119], ["F", "4c", 0.2166, 0.2166, 0.171]], "relaxed_in": "r²SCAN", "starting_structure": "a calculated one from the Alexandria database"}, "ground_state": {"method": "r²SCAN", "program": "our DFT code", "energy_above_hull_meV_per_atom": 58, "magnetic_order": "antiferromagnetic"}, "notes_on_the_results": {"notes": ["The remaining notes are on the crystal's structure and ground state.", "Without a U, the gap in r²SCAN of a compound with moments on an open d shell can be several times too narrow."]}, "run_times": {"this_property": ["Our DFT code, r²SCAN single point with Bader charges (36 atoms, 72 k-points, spin-polarised): 3.0 min on 16 vCPUs (AMD EPYC)."]}}